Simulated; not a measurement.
{"formula": "YIrGa5", "space_group": "P4/mmm", "property": "Mössbauer parameters", "of": {"nucleus": "193Ir"}, "method": {"name": "r²SCAN", "program": "dft", "known_error": "These runs use's own PAW data, which differ from the ground state's."}, "notes": ["Spin–orbit coupling is left out, which can move the gradients at and beside Ir. In our tests it moved some heavy elements' by next to nothing, and Bi's in Bi₂Se₃ by over half."], "values": {"sites": {"Ir": {"isomer_shift_mm_per_s": -0.03, "quadrupole_splitting_mm_per_s": 0.76, "Vzz_1e21_V_per_m2": 4.92, "asymmetry": 0, "Vzz_axis": "along c"}}}, "structure": {"cell": {"a": 4.313, "c": 6.814}, "sites": [["Y", "1a", 0, 0, 0], ["Ir", "1b", 0, 0, 0.5], ["Ga", "1c", 0.5, 0.5, 0], ["Ga", "4i", 0, 0.5, 0.3037]], "relaxed_in": "r²SCAN", "starting_structure": "a calculated one from the Open Quantum Materials Database"}, "ground_state": {"method": "r²SCAN", "program": "dft", "energy_above_hull_meV_per_atom": 16, "magnetic_order": "none"}, "notes_on_the_results": {"notes": ["The parameters are for atoms at rest. Velocities are for the γ ray of 73 keV. The splitting has the sign of eQVzz, for the ground level's tabulated quadrupole moment Q of +751 mb (Stone, IAEA, INDC(NDS)-0833, 2021).", "At Ir, a coarser mesh of k-points changes the quadrupole splitting by 0.09 mm/s.", "By Löwdin's projections in the DFT code, Ir's d orbitals hold 8.11 electrons, and dxy + dx²−y² − (dxz + dyz)/2 − dz² is −0.04, with z along the axis of Vzz. These counts move charge from anions to cations, so they compare only between sites with like neighbours, and to about 0.03 electron. A positive imbalance makes Vzz more positive, but uneven p orbitals, which aren't counted, often outweigh it.", "The isomer shift is against Ir metal, from the density at the nucleus by a straight line that is fitted to the measured shifts of 7 sites. So few sites make the known error itself unsure, and five of them are complex ions, which we calculated in salts of our own choice."]}, "run_times": {"this_property": ["r²SCAN single point with electric field gradients (7 atoms, 3,072 k-points): 42 s on 4 vCPUs (Intel Xeon).", "r²SCAN single point with electric field gradients on a coarser k-mesh as a check (7 atoms, 1,452 k-points): 1.8 min on 4 vCPUs (Intel Xeon).", "r²SCAN single point (7 atoms, 640 k-points): 13 s on 4 vCPUs (AMD EPYC).", "Together these used 11 vCPU-minutes."]}}